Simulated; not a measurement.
{"formula": "Tl6TeI2Cl2", "space_group": "C2/m", "property": "Bader charges", "method": {"name": "r²SCAN+rVV10, with Bader's analysis of the density", "program": "our DFT code", "known_error": "In our tests on over 100 crystals, our DFT code's and VASP's mean charges of an element differed by 0.01 e in the median, and by about 0.3 e at most, in perchlorates, where our DFT code's match a calculation with all the electrons."}, "notes": ["Sites are numbered by element in the order of the structure's list, and are given only where an element's atoms differ by 0.05 e or more.", "A Bader charge is not an oxidation state: in a salt it's usually smaller, and in an alloy it also counts how the atoms share the space.", "Our own script averages the atoms' charges, and gives any maximum of the density on a bond between two like atoms of a non-metal or metalloid to those atoms.", "The values leave out spin–orbit coupling.", "The remaining notes are on the crystal's structure and ground state.", "Without spin–orbit coupling, the gap in r²SCAN+rVV10 of a halide of Tl or Pb is typically about 10% too narrow.", "With spin–orbit coupling a gap in r²SCAN+rVV10 is usually too narrow, so it needn't be nearer the real one than the gap without."], "values": {"mean_charges_e": {"Tl": 0.56, "Te": -0.78, "I": -0.57, "Cl": -0.7}, "charges_of_unlike_sites_e": {"Tl1": 0.5, "Tl2": 0.58}, "mean_basin_volumes_Å3": {"Tl": 32.2, "Te": 43.6, "I": 46.1, "Cl": 29.8}}, "structure": {"cell": {"a": 6.796, "b": 15.001, "c": 8.555, "beta": 115.79}, "sites": [["Tl", "4i", 0.2949, 0, 0.8004], ["Tl", "8j", 0.1869, 0.3426, 0.7471], ["Te", "2a", 0, 0, 0], ["I", "4h", 0, 0.1446, 0.5], ["Cl", "4g", 0, 0.2942, 0]], "relaxed_in": "r²SCAN+rVV10", "starting_structure": "a calculated one from the Alexandria database"}, "ground_state": {"method": "r²SCAN+rVV10", "program": "our DFT code", "energy_above_hull_meV_per_atom": 61, "magnetic_order": "none"}, "run_times": {"this_property": ["Our DFT code, r²SCAN+rVV10 single point with Bader charges (11 atoms, 108 k-points): 22 s on 16 vCPUs (Intel Xeon)."]}}